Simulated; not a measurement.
{"molecule": "MoCl4(NMe2)", "what": "How tetrachloro(dimethylamido)molybdenum ionises, takes up an electron and breaks into ions, in the gas", "formula": "C2H6Cl4MoN", "ligands": {"NMe2": "dimethylamido"}, "about": "Each species is calculated as one molecule in vacuum, in its lowest form found. Molecules are chosen to fill series, and some have never been made.", "series": ["The ions of MoCl4X, in the gas", "The ions of MoClₙ(NMe2), in the gas", "Ions by the loss of Cl from MoCl4X, in the gas", "Ions by the loss of Cl from MoClₙ(NMe2), in the gas", "Ions by the loss of X from MoCl4X, in the gas", "Ions by the loss of NMe2 from MoClₙ(NMe2), in the gas"], "method": {"program": "PySCF 2.15.1, with density fitting. Our own code converges most of its orbitals, by direct minimisation, moves the atoms, and does some of its sums in a faster order.", "structures": "Relaxed in ωB97X-D3(BJ) and def2-TZVP (def2-SVP on C and H past 12 atoms), with core potentials beyond Kr, and with diffuse s and p functions for an anion. Differences of its forces gave the harmonic vibrations. Hirshfeld's charges and spins rest on spherical, spin-restricted Hartree–Fock atoms in their ground configurations, with fractional fillings.", "search": "A neutral's shapes, conformers and spins were searched with the learned potential OrbMol-v2, and then with DFT. Each ion was relaxed in its likely spins, first in def2-SVP, from the neutral's structure, from forms that the potential proposed and, with up to 8 atoms, from stretched and bent ones. NMe2⁺ also started with a hydrogen moved on to the radical's N, O or S. An ion is given in the lowest form that any start reached, even if its bonds changed. Other isomers weren't searched for, and may lie lower.", "energies": "Differences of single points on those structures, with all electrons and scalar relativity (X2C), in x2c-TZVPPall with diffuse s, p and d functions (on H, x2c-TZVPall with a diffuse s). Each electronic state is the lowest found in ωB97X-D3(BJ), and the other methods start from it. Open shells are unrestricted, and so is a singlet where that was found to lower it. The main method is ωB97M-V, whose VV10 term is added after convergence, and B2GP-PLYP is a double hybrid. Each species has the spin that is lowest in ωB97M-V, unless all three other functionals put another lower. PBE0, and r²SCAN more so, tend to spread a hole or an extra electron too widely, which makes such ions too stable. An anion counts only if it holds its electron, in ωB97M-V and at its own structure, since the energy of one that doesn't depends on the basis.", "shared_terms": "Every method's value includes the same spin–orbit shift, from two-component X2C with Boettger's screening, in a split-valence basis, with 30% exact and 70% non-collinear Slater exchange, whose spin part is scaled where a transition metal's spin would otherwise change. In tests that scaling itself lowered a state by up to 0.14 eV (2% of an ionisation energy), and which states had it isn't recorded. The shift can also miss much of a degenerate level's lowering, which matters most in small radicals of heavy metals. Adiabatic values and thresholds are for 0 K, with the same unscaled zero-point energies. Vertical ones have none. An affinity is positive where the anion lies below the neutral.", "neutrals_whose_search_was_refined_in_PBE0-D3(BJ)_in_dft": ["MoCl4(NMe2)", "MoCl3(NMe2)", "MoCl4", "NMe2"]}, "checks_against_measurements": ["On 24 measured vertical ionisation energies of transition metals' compounds (d⁰ and d¹⁰ halides and oxides, metallocenes and two carbonyls), ωB97M-V is off by a mean of 0.22 eV (2.3%), which passes the limit of 5% that was set beforehand, as do its trends. It had no case like this one, so this counts as unchecked.", "On 23 measured adiabatic ionisation energies of transition metals' compounds (small oxides, carbonyls, Cp compounds and three monofluorides), ωB97M-V is off by a mean of 0.22 eV (2.9%), which passes the limit of 5% that was set beforehand, as do its trends. It had no case like this one, so this counts as unchecked.", "On 36 measured adiabatic electron affinities of transition metals' compounds (mostly oxides and carbonyls, with only two halides), ωB97M-V is off by a mean of 0.20 eV (9.8%), which passes the limit of 12% that was set beforehand, as do its trends. It had no case like this one, so this counts as unchecked.", "On 14 measured vertical detachment energies (two thirds of them of metal halides' closed-shell anions), ωB97M-V is off by a mean of 0.13 eV (2.7%), but that is too few to judge. It gave no value for 1 more. Its mean signed error is -2.0%, and its largest is 0.22 eV. Its differences between related molecules are 17% off, and 5 of the 5 that are clearly not zero have the right sign. The other methods' mean errors are PBE0-D3(BJ) 11.1% on 14, r²SCAN-D4 15.0% on 14, B2GP-PLYP-D3(BJ) 5.4% on 14, CCSD(T) 1.2% on 14.", "On 16 measured thresholds of dissociative ionisation (of halomethanes, three hydrides and three carbonyls), ωB97M-V is off by a mean of 0.25 eV (2.1%), which passes the limit of 3% that was set beforehand, as do its trends. It had no case like this one, so this counts as unchecked.", "Vertical affinities and the other thresholds have no check of their own."], "check_of_the_search": "120 of these molecules, of up to 25 atoms, were drawn at random and calculated again from other starts, with twice the search. Of 63 main-group ones, 59 kept their ionisation energies and adiabatic affinity within 0.05 eV (about 0.5% of an ionisation energy), and in 1 a value changed by over 0.2 eV or only one search found the ion. Of 57 with a transition metal, 54 kept their ionisation energies and adiabatic affinity within 0.05 eV (about 0.5% of an ionisation energy), and in none a value changed by over 0.2 eV or only one search found the ion.", "check_in_a_second_code": "Psi4 1.11 repeated ωB97M-V's single points for 56 small molecules drawn at random, from its own first guess and with no search for the electronic state. Of 99 adiabatic ionisation energies and affinities, 88 agree within 0.02 eV (about 0.2% of an ionisation energy, or 1% of an affinity), and 9 differ by over 0.1 eV. In 8 of those Psi4's total energies are the higher, as they would be if it stopped in a higher state. The median difference is 0.3 meV. ", "doubts": ["Some of these results are doubtful; see the notes after them."], "ionisation": {"vertical_ionisation_energy": {"eV": {"ωB97M-V": 8.79, "PBE0-D3(BJ)": 8.5, "r²SCAN-D4": 8.15, "B2GP-PLYP-D3(BJ)": 7.89}, "agreement": "They agree on its sign, and span 0.90 eV (10% of ωB97M-V's).", "of_which_eV": {"spin–orbit": 0.01}}, "adiabatic_ionisation_energy": {"eV": {"ωB97M-V": 8.53, "PBE0-D3(BJ)": 8.26, "r²SCAN-D4": 8.03, "B2GP-PLYP-D3(BJ)": 7.77}, "agreement": "They agree on its sign, and span 0.76 eV (9% of ωB97M-V's).", "of_which_eV": {"zero-point": 0.02, "spin–orbit": 0.01}}, "the_ion's_relaxation_from_the_neutral's_structure_in_ωB97M-V_eV": -0.28, "the_orbital_that_is_emptied_in_ωB97M-V": {"percent_on": {"Mo 4d": 61, "Cl 3p": 32}, "rms_radius_Å": 1.7, "without_that_electron_it_is_a": "singlet"}}, "attachment": {"vertical_electron_affinity": {"eV": {"ωB97M-V": 3.46, "PBE0-D3(BJ)": 3.21, "r²SCAN-D4": 2.95, "B2GP-PLYP-D3(BJ)": 3.3}, "agreement": "They agree on its sign, and span 0.51 eV (15% of ωB97M-V's).", "of_which_eV": {"spin–orbit": -0.01}}, "adiabatic_electron_affinity": {"eV": {"ωB97M-V": 3.76, "PBE0-D3(BJ)": 3.47, "r²SCAN-D4": 3.26, "B2GP-PLYP-D3(BJ)": 3.57}, "agreement": "They agree on its sign, and span 0.50 eV (13% of ωB97M-V's).", "of_which_eV": {"zero-point": 0.01, "spin–orbit": -0.01}}, "anion's_vertical_detachment_energy": {"eV": {"ωB97M-V": 3.93, "PBE0-D3(BJ)": 3.64, "r²SCAN-D4": 3.35, "B2GP-PLYP-D3(BJ)": 3.84}, "agreement": "They agree on its sign, and span 0.58 eV (15% of ωB97M-V's).", "of_which_eV": {"spin–orbit": -0.02}}, "the_ion's_relaxation_from_the_neutral's_structure_in_ωB97M-V_eV": -0.29, "the_extra_electron's_orbital_in_the_relaxed_anion_in_ωB97M-V": {"percent_on": {"Mo 4d": 68, "Cl 3p": 28}, "rms_radius_Å": 1.7, "without_that_electron_it_is_a": "doublet"}}, "breaking": {"a_threshold_is": "The least energy that an electron has to bring, for two parts at rest in their lowest forms. An ion can appear later than that, since no barrier or rate of breaking is calculated, and attachment happens only at the molecule's resonances, which aren't calculated either. A negative threshold means that the step gives out energy. To break a bond into neutrals or an ion pair, an electron usually has to excite the molecule first, which can take several eV more than the energy given. Only the breaks that are listed were calculated, and another, such as one within a ligand or the loss of H2 or HX, may need less.", "breaks": [{"parts": [{"species": "MoCl3(NMe2)", "name": "trichloro(dimethylamido)molybdenum", "spins": {"MoCl3(NMe2)": "triplet", "MoCl3(NMe2)⁺": "doublet", "MoCl3(NMe2)⁻": "quartet"}, "in_ωB97M-V_eV": {"adiabatic ionisation energy": 7.64, "adiabatic electron affinity": 2.27}}, {"species": "Cl", "name": "chlorine atom", "spins": {"Cl": "doublet", "Cl⁺": "triplet", "Cl⁻": "singlet"}, "in_ωB97M-V_eV": {"adiabatic ionisation energy": 12.99, "adiabatic electron affinity": 3.59}}], "thresholds": [{"bond dissociation energy at 0 K": "MoCl4(NMe2) → MoCl3(NMe2) + Cl", "eV": {"ωB97M-V": 2.17, "PBE0-D3(BJ)": 2.33, "r²SCAN-D4": 2.58, "B2GP-PLYP-D3(BJ)": 2.29}, "agreement": "They agree on its sign, and span 0.41 eV (19% of ωB97M-V's).", "of_which_eV": {"zero-point": -0.05, "spin–orbit": -0.03}}, {"dissociative ionisation": "e⁻ + MoCl4(NMe2) → MoCl3(NMe2)⁺ + Cl + 2 e⁻", "eV": {"ωB97M-V": 9.81, "PBE0-D3(BJ)": 9.77, "r²SCAN-D4": 9.83, "B2GP-PLYP-D3(BJ)": 9.77}, "agreement": "They agree on its sign, and span 0.06 eV (1% of ωB97M-V's).", "of_which_eV": {"zero-point": -0.02, "spin–orbit": -0.03}, "dissociation_energy_of_MoCl4(NMe2)⁺_into_these_in_ωB97M-V_eV": 1.28}, {"dissociative ionisation": "e⁻ + MoCl4(NMe2) → MoCl3(NMe2) + Cl⁺ + 2 e⁻", "eV": {"ωB97M-V": 15.16, "PBE0-D3(BJ)": 15.31, "r²SCAN-D4": 15.61, "B2GP-PLYP-D3(BJ)": 15.17}, "agreement": "They agree on its sign, and span 0.45 eV (3% of ωB97M-V's).", "of_which_eV": {"zero-point": -0.05, "spin–orbit": -0.01}, "dissociation_energy_of_MoCl4(NMe2)⁺_into_these_in_ωB97M-V_eV": 6.63}, {"dissociative attachment": "e⁻ + MoCl4(NMe2) → MoCl3(NMe2)⁻ + Cl", "eV": {"ωB97M-V": -0.1, "PBE0-D3(BJ)": 0.26, "r²SCAN-D4": 0.64, "B2GP-PLYP-D3(BJ)": 0.28}, "agreement": "They disagree on its sign, and span 0.74 eV (740% of ωB97M-V's).", "of_which_eV": {"zero-point": -0.07, "spin–orbit": -0.03}, "dissociation_energy_of_MoCl4(NMe2)⁻_into_these_in_ωB97M-V_eV": 3.66}, {"dissociative attachment": "e⁻ + MoCl4(NMe2) → MoCl3(NMe2) + Cl⁻", "eV": {"ωB97M-V": -1.41, "PBE0-D3(BJ)": -1.19, "r²SCAN-D4": -0.99, "B2GP-PLYP-D3(BJ)": -1.22}, "agreement": "They agree on its sign, and span 0.42 eV (30% of ωB97M-V's).", "of_which_eV": {"zero-point": -0.05, "spin–orbit": 0.01}, "dissociation_energy_of_MoCl4(NMe2)⁻_into_these_in_ωB97M-V_eV": 2.35}, {"ion pair": "e⁻ + MoCl4(NMe2) → MoCl3(NMe2)⁺ + Cl⁻ + e⁻", "eV": {"ωB97M-V": 6.23, "PBE0-D3(BJ)": 6.25, "r²SCAN-D4": 6.26, "B2GP-PLYP-D3(BJ)": 6.26}, "agreement": "They agree on its sign, and span 0.03 eV (0% of ωB97M-V's).", "of_which_eV": {"zero-point": -0.02, "spin–orbit": 0.01}}]}, {"parts": [{"species": "MoCl4", "name": "molybdenum tetrachloride", "spins": {"MoCl4": "triplet", "MoCl4⁺": "doublet", "MoCl4⁻": "quartet"}, "in_ωB97M-V_eV": {"adiabatic ionisation energy": 8.97, "adiabatic electron affinity": 2.92}}, {"species": "NMe2", "name": "dimethylaminyl radical", "spins": {"NMe2": "doublet", "NMe2⁺": "singlet", "NMe2⁻": "singlet"}, "in_ωB97M-V_eV": {"adiabatic ionisation energy, to NMe2⁺ (rearranged)": 5.76, "adiabatic electron affinity": 0.47}, "notes": ["NMe2⁺ has 1 stretched or broken C–H bond (1.97 Å) and 1 new N–H contact at a bonding distance (1.02 Å).", "In the search's def2-SVP, the lowest form with the neutral's bonds is a triplet 3.2 eV higher, which may not be a minimum."]}], "thresholds": [{"bond dissociation energy at 0 K": "MoCl4(NMe2) → MoCl4 + NMe2", "eV": {"ωB97M-V": 1.64, "PBE0-D3(BJ)": 1.71, "r²SCAN-D4": 1.79, "B2GP-PLYP-D3(BJ)": 1.88}, "agreement": "They agree on its sign, and span 0.24 eV (15% of ωB97M-V's).", "of_which_eV": {"zero-point": -0.14, "spin–orbit": 0.01}}, {"dissociative ionisation": "e⁻ + MoCl4(NMe2) → MoCl4⁺ + NMe2 + 2 e⁻", "eV": {"ωB97M-V": 10.61, "PBE0-D3(BJ)": 10.52, "r²SCAN-D4": 10.4, "B2GP-PLYP-D3(BJ)": 10.49}, "agreement": "They agree on its sign, and span 0.21 eV (2% of ωB97M-V's).", "of_which_eV": {"zero-point": -0.12, "spin–orbit": 0.01}, "dissociation_energy_of_MoCl4(NMe2)⁺_into_these_in_ωB97M-V_eV": 2.08}, {"dissociative ionisation": "e⁻ + MoCl4(NMe2) → MoCl4 + NMe2⁺ (rearranged) + 2 e⁻", "eV": {"ωB97M-V": 7.39, "PBE0-D3(BJ)": 7.6, "r²SCAN-D4": 7.78, "B2GP-PLYP-D3(BJ)": 7.61}, "agreement": "They agree on its sign, and span 0.39 eV (5% of ωB97M-V's).", "of_which_eV": {"zero-point": 0.01, "spin–orbit": 0.01}, "dissociation_energy_of_MoCl4(NMe2)⁺_into_these_in_ωB97M-V_eV": -1.14}, {"dissociative attachment": "e⁻ + MoCl4(NMe2) → MoCl4⁻ + NMe2", "eV": {"ωB97M-V": -1.29, "PBE0-D3(BJ)": -0.98, "r²SCAN-D4": -0.72, "B2GP-PLYP-D3(BJ)": -0.79}, "agreement": "They agree on its sign, and span 0.57 eV (44% of ωB97M-V's).", "of_which_eV": {"zero-point": -0.17, "spin–orbit": 0.01}, "dissociation_energy_of_MoCl4(NMe2)⁻_into_these_in_ωB97M-V_eV": 2.47}, {"dissociative attachment": "e⁻ + MoCl4(NMe2) → MoCl4 + NMe2⁻", "eV": {"ωB97M-V": 1.17, "PBE0-D3(BJ)": 1.32, "r²SCAN-D4": 1.39, "B2GP-PLYP-D3(BJ)": 1.42}, "agreement": "They agree on its sign, and span 0.25 eV (21% of ωB97M-V's).", "of_which_eV": {"zero-point": -0.21, "spin–orbit": 0.01}, "dissociation_energy_of_MoCl4(NMe2)⁻_into_these_in_ωB97M-V_eV": 4.93}, {"ion pair": "e⁻ + MoCl4(NMe2) → MoCl4⁻ + NMe2⁺ (rearranged) + e⁻", "eV": {"ωB97M-V": 4.47, "PBE0-D3(BJ)": 4.91, "r²SCAN-D4": 5.27, "B2GP-PLYP-D3(BJ)": 4.95}, "agreement": "They agree on its sign, and span 0.80 eV (18% of ωB97M-V's).", "of_which_eV": {"zero-point": -0.02, "spin–orbit": 0.01}}]}], "notes": ["In ωB97M-V the lowest dissociative ionisation here is e⁻ + MoCl4(NMe2) → MoCl4 + NMe2⁺ (rearranged) + 2 e⁻, at 7.39 eV. It's the lowest in the other methods too.", "Of the thresholds given, the lowest whose ion keeps its own bonds is e⁻ + MoCl4(NMe2) → MoCl3(NMe2)⁺ + Cl + 2 e⁻, at 9.81 eV.", "In ωB97M-V the form found of MoCl4(NMe2)⁺ lies 1.14 eV above MoCl4 and NMe2⁺ (rearranged), so it's at best metastable, and a loose complex of those would be lower.", "In ωB97M-V the lowest dissociative attachment here is e⁻ + MoCl4(NMe2) → MoCl3(NMe2) + Cl⁻, at -1.41 eV. It's the lowest in the other methods too."]}, "structures": [{"species": "MoCl4(NMe2)", "spin": "doublet", "⟨S²⟩_in_ωB97M-V": 0.77, "in_ωB97X-D3(BJ)": {"parts": [{"part": "Mo", "count": 1, "Hirshfeld_charge_e": 0.7, "Hirshfeld_spin": 0.83}, {"part": "Cl", "count": 4, "distances_Å": {"Mo–Cl": 2.3}, "Hirshfeld_charge_e": -0.22, "Hirshfeld_spin": 0.05}, {"part": "NMe2", "count": 1, "distances_Å": {"Mo–N": 1.834}, "Hirshfeld_charge_e": 0.16, "Hirshfeld_spin": -0.03}], "angles_degrees": {"Cl–Mo–Cl": [88, 89, 158, 163], "Cl–Mo–N": [98, 101]}, "zero_point_energy_eV": 2.395, "atoms_Å": "Mo 0.000 0.000 0.000; Cl -0.765 -2.142 0.342; Cl 1.450 -0.857 -1.554; Cl 1.263 1.922 0.051; Cl -0.805 0.572 2.068; C -2.765 0.319 -0.808; N -1.357 0.599 -1.078; C -1.121 1.395 -2.280; H -3.173 -0.297 -1.626; H -3.315 1.272 -0.756; H -2.875 -0.218 0.140; H -1.576 2.390 -2.149; H -1.587 0.889 -3.141; H -0.048 1.508 -2.461"}}, {"species": "MoCl4(NMe2)⁺", "spin": "singlet", "spins_relaxed": ["singlet", "triplet"], "electronic_energies_of_other_low_spins_over_this_one_eV": {"triplet": {"ωB97M-V": 0.24, "PBE0-D3(BJ)": 0.37, "r²SCAN-D4": 0.5, "B2GP-PLYP-D3(BJ)": 0.81}}, "starts_relaxed": {"by the learned potential": 44, "by DFT": 5}, "in_ωB97X-D3(BJ)": {"parts": [{"part": "Mo", "count": 1, "Hirshfeld_charge_e": 0.8}, {"part": "Cl", "count": 2, "distances_Å": {"Mo–Cl": 2.267}, "Hirshfeld_charge_e": -0.1}, {"part": "Cl", "count": 2, "distances_Å": {"Mo–Cl": 2.198}, "Hirshfeld_charge_e": 0.0}, {"part": "NMe2", "count": 1, "distances_Å": {"Mo–N": 1.812}, "Hirshfeld_charge_e": 0.4}], "angles_degrees": {"Cl–Mo–Cl": [88, 89, 90, 123, 175], "Cl–Mo–N": [93, 118]}, "zero_point_energy_eV": 2.412, "atoms_Å": "Mo 0.000 0.000 0.000; Cl -0.641 -2.112 0.517; Cl -2.064 0.685 0.320; Cl 1.488 -0.143 1.612; Cl 0.588 2.166 -0.317; C -0.248 0.004 -2.844; N 0.498 -0.469 -1.677; C 1.658 -1.331 -1.908; H 0.378 0.751 -3.362; H -0.457 -0.851 -3.505; H -1.192 0.476 -2.541; H 2.295 -0.871 -2.679; H 1.285 -2.312 -2.247; H 2.235 -1.466 -0.984"}}, {"species": "MoCl4(NMe2)⁻", "spin": "triplet", "⟨S²⟩_in_ωB97M-V": 2.02, "spins_relaxed": ["singlet", "triplet"], "electronic_energies_of_other_low_spins_over_this_one_eV": {"singlet": {"ωB97M-V": 0.36, "PBE0-D3(BJ)": 0.37, "r²SCAN-D4": 0.39, "B2GP-PLYP-D3(BJ)": 0.37, "note": "This is a mixture of spins (⟨S²⟩ is 1.00 in ωB97M-V), so the pure singlet's gap may differ much. It's probably about twice as large."}}, "starts_relaxed": {"by the learned potential": 44, "by DFT": 6}, "in_ωB97X-D3(BJ)": {"parts": [{"part": "Mo", "count": 1, "Hirshfeld_charge_e": 0.56, "Hirshfeld_spin": 1.68}, {"part": "Cl", "count": 2, "distances_Å": {"Mo–Cl": 2.4}, "Hirshfeld_charge_e": -0.38, "Hirshfeld_spin": 0.09}, {"part": "Cl", "count": 2, "distances_Å": {"Mo–Cl": 2.346}, "Hirshfeld_charge_e": -0.34, "Hirshfeld_spin": 0.07}, {"part": "NMe2", "count": 1, "distances_Å": {"Mo–N": 1.867}, "Hirshfeld_charge_e": -0.11, "Hirshfeld_spin": 0.0}], "angles_degrees": {"Cl–Mo–Cl": [88, 89, 147, 168], "Cl–Mo–N": [96, 107]}, "zero_point_energy_eV": 2.382, "atoms_Å": "Mo 0.000 0.000 0.000; Cl -0.060 -2.192 0.976; Cl -2.345 -0.033 -0.012; Cl 1.951 0.440 1.226; Cl -0.081 2.337 -0.537; C 0.099 0.065 -2.925; N 0.550 -0.562 -1.693; C 1.480 -1.659 -1.903; H 0.944 0.558 -3.439; H -0.327 -0.704 -3.596; H -0.667 0.818 -2.709; H 2.337 -1.307 -2.506; H 0.984 -2.488 -2.438; H 1.847 -2.034 -0.941"}}], "notes_on_the_results": {"doubts": ["ωB97M-V lies 0.44 eV outside the other functionals' range for e⁻ + MoCl4(NMe2) → MoCl4⁻ + NMe2⁺ (rearranged) + e⁻ (and over 0.3 eV for 2 more thresholds), so the main value is unsure. In smaller compounds of transition metals where it did so, CCSD(T) usually lay towards the others.", "In the reference determinant of B2GP-PLYP-D3(BJ), MoCl4(NMe2) is a mixture of spins (⟨S²⟩ is 1.00, against 0.75 for a pure doublet), which makes B2GP-PLYP-D3(BJ) less sure.", "In the reference determinant of B2GP-PLYP-D3(BJ), MoCl3(NMe2)⁺ is a mixture of spins (⟨S²⟩ is 1.00, against 0.75 for a pure doublet), which makes B2GP-PLYP-D3(BJ) less sure.", "In the reference determinant of B2GP-PLYP-D3(BJ), MoCl4(NMe2) at the anion's structure is a mixture of spins (⟨S²⟩ is 1.10, against 0.75 for a pure doublet), which makes B2GP-PLYP-D3(BJ) less sure."]}, "run_times": ["ωB97X-D3(BJ) relaxations of a neutral species, with its vibrations, and its single points in four functionals and with spin–orbit coupling, and its ions at that structure, its Hartree–Fock orbitals and its dipole in small fields, in PySCF, 3 runs (5 to 14 atoms): 1,168 to 2,126 s each on 8 vCPUs (AMD EPYC, Intel Xeon).", "search over the ions' shapes, conformers and spins, with the learned potential OrbMol-v2, 4 runs (5 to 14 atoms): 22 to 141 s each on 4 vCPUs (AMD EPYC, Intel Xeon).", "ωB97X-D3(BJ) relaxations of a cation, with its vibrations, and its single points in four functionals and with spin–orbit coupling, in PySCF, 3 runs (5 to 14 atoms): 556 to 2,826 s each on 8 vCPUs (AMD EPYC).", "ωB97X-D3(BJ) relaxations of an anion, with its vibrations, and its single points in four functionals and with spin–orbit coupling, in PySCF, 3 runs (5 to 14 atoms): 1,162 to 3,875 s each on 8 vCPUs (AMD EPYC).", "ωB97X-D3(BJ) relaxations of a neutral species, with its vibrations, and its single points in four functionals and with spin–orbit coupling, and its ions at that structure, its Hartree–Fock orbitals and its dipole in small fields, in PySCF, 2 runs (1 to 9 atoms): 20 to 333 s each on 4 vCPUs (AMD EPYC).", "ωB97X-D3(BJ) relaxations of a cation, with its vibrations, and its single points in four functionals and with spin–orbit coupling, in PySCF, 2 runs (1 to 9 atoms): 14 to 185 s each on 4 vCPUs (AMD EPYC, Intel Xeon).", "ωB97X-D3(BJ) relaxations of an anion, with its vibrations, and its single points in four functionals and with spin–orbit coupling, in PySCF, 2 runs (1 to 9 atoms): 13 to 236 s each on 4 vCPUs (AMD EPYC)."]}